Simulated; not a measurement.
{"formula": "MnCo8", "space_group": "I4/mmm", "property": "relaxed structure and formation energy", "method": {"name": "r²SCAN", "program": "dft", "known_error": "On magnetic metals in our tests, it missed measured formation enthalpies by 0.08 eV per atom and volumes by 2% on average. Its competing phases and elements may have used one too. Put on one zero, their energies agreed within 0.13 meV per atom in nine of ten, but about one magnetic run in fifty ended in another state."}, "notes": ["A learned potential took the relaxation's first steps, and DFT finished it. No distortion of lower symmetry was looked for, except any that an order of spins or orbitals brings, so the crystal may be unstable against one.", "The hull is built from a list of measured and predicted phases of these elements, in the same method. Most of those were relaxed by a learned potential and then loosely by DFT, which in a few left the potential's cell as it was.", "In our tests the cohesive energies of 22 transition metals missed by 0.4 eV per atom on average, and a compound carries its elements' errors in proportion.", "The states at the Fermi level are averaged over about 0.1 eV.", "A label such as Co1 counts that element's sites, in the structure's order.", "The formation energy is relative to antiferromagnetic δ-Mn (lower in r²SCAN than its usual form) and ferromagnetic fcc Co (lower in r²SCAN than its usual form).", "Our list of phases has no other structure of this formula, so none was compared.", "r²SCAN puts the magnetic metals Cr, Fe and Co too low in energy beside many of their compounds, so one that has been made can seem unstable, most of all where that element is among its competing phases. In our tests, the formation energies of CoSb, Co₂P, Zr₂Co, HfCo₂, FeGe, FeSi and Cr₃Si lay about 0.1 to 0.2 eV per atom above measured ones, but those of Pt's alloys with Cr or Fe (CrPt₃, FePt, FePt₃ and Fe₃Pt) lay about as far below.", "r²SCAN can give a metal moments that are too large, or that the real one lacks, and can choose the wrong order."], "structure": {"cell": {"a": 7.516, "c": 3.552}, "sites": [["Mn", "2a", 0, 0, 0], ["Co", "8h", 0.3273, 0.3273, 0], ["Co", "8i", 0.34, 0, 0]], "relaxed_in": "r²SCAN", "before_relaxation": {"source": "a calculated one from the Alexandria database", "space_group": "I4/mmm", "cell": {"a": 7.548, "c": 3.531}, "sites": [["Mn", "2a", 0, 0, 0], ["Co", "8h", 0.3277, 0.3277, 0], ["Co", "8i", 0.3391, 0, 0]]}}, "values": {"formation_energy_eV_per_atom": -0.006, "energy_above_hull_meV_per_atom": 44, "cohesive_energy_eV_per_atom": 4.57, "band_gap_eV": 0.0, "states_at_fermi_level_per_eV_per_atom": 0.59, "unenhanced_sommerfeld_coefficient_mJ_per_K2_per_mol_of_atoms": 1.38, "density_g_per_cm3": 8.71, "volume_Å3_per_atom": 11.15, "magnetic_order": "ferromagnetic", "kind_of_order_is_decided_in_this_method": true, "net_moment_μB_per_formula_unit": 18.0, "dimensions_of_bonding": 3, "is_polar": false, "nearest_neighbours_Å": {"Co–Co": 2.4, "Mn–Co": 2.55}, "neighbours": {"Mn": "12 Co (8 at 2.55 and 4 at 2.56 Å) [cuboctahedron]", "Co1": "10 Co at 2.42 to 2.60 Å and 2 Mn at 2.55 Å [cuboctahedron]", "Co2": "11 Co (1 at 2.40, 6 at 2.46 and 4 at 2.53 Å) and 1 Mn at 2.56 Å [cuboctahedron]"}, "shortest_distances_of_other_pairs_Å": {"Mn–Mn": 3.55}, "lowest_mixture_of_other_formulas": [{"formula": "Co", "share_of_atoms": 0.667}, {"formula": "MnCo2", "space_group": "Cmmm", "share_of_atoms": 0.333, "formation_energy_eV_per_atom": -0.151, "structure_is_from": "our own calculations"}], "energy_above_that_mixture_meV_per_atom": 44}, "notes_on_the_results": {"notes": ["The relaxed crystal is itself among the listed phases, one from Alexandria."]}, "run_times": {"relaxation_and_ground_state": ["The learned potential PET-OMat, first guess at the structure, which DFT may not use (9 atoms): 13 s on 4 vCPUs (Intel Xeon).", "r²SCAN single point, 10 runs (spin-polarised): from 7 s (9 atoms, 81 k-points) to 57 s (36 atoms, 160 k-points, light settings) on 4 vCPUs, summing to 4.2 min.", "r²SCAN single point, 4 runs (18 atoms, 324 k-points, spin-polarised, light settings): 7 to 14 s each on 16 vCPUs, summing to 43 s.", "r²SCAN relaxation, 4 runs (spin-polarised): from 24 s (9 atoms, 375 k-points, 6 steps) to 5.4 min (36 atoms, 96 k-points, 7 steps) on 4 vCPUs, summing to 6.8 min.", "r²SCAN relaxation (18 atoms, 180 k-points, spin-polarised, 4 steps): 3 s on one H100 GPU.", "r²SCAN single point with band energies (9 atoms, 1,029 k-points, bands at 229 k-points, spin-polarised): 34 s on 4 vCPUs (AMD EPYC 9R45).", "Together these used 59 vCPU-minutes and 3 s of an H100."]}}